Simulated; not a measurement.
{"formula": "Bi2MgPtO6", "space_group": "P2_1/c", "property": "Seebeck coefficient against doping and temperature", "of": {"carriers": "holes"}, "method": {"name": "Boltzmann equation at a constant relaxation time, on r²SCAN's bands with spin–orbit coupling", "program": "The DFT code and BoltzTraP2 26.3.1", "known_error": "In our only tests with gaps over 1 eV in r²SCAN, on three oxides and TiCoSb, whose gaps reach 2.2 eV, it fell short of all 14 measured coefficients, typically by a third."}, "notes": ["BoltzTraP2 interpolated the bands from 310 k-points that symmetry leaves distinct, and misses further points near the edges by about 1 meV.", "Each mass is that of one parabolic band with as many holes and the same conductivity or Seebeck coefficient.", "The values without an axis are for grains of all orientations side by side. In so low a symmetry the axes are the conductivity's principal ones, which are found anew at each doping and temperature.", "While one sign of carrier conducts, the coefficient depends on how the relaxation time changes with energy, and not on its length. The second set of values has scattering in proportion to the density of states, which in doped crystals missed measurements by more, nearly always falling short, and sometimes had the wrong sign.", "Doping only moves the Fermi level in the static crystal's bands, which is crude at 10²¹ per cm³. Phonon drag and polarons are left out, and whether the crystal can be so doped or so heated isn't calculated.", "The remaining notes are on the crystal's structure and ground state.", "In our tests on compounds of Rh, Ir, Pd, Pt or Au with oxygen or a halogen, the gap in r²SCAN was typically 30 to 50% narrower than HSE06's, which may itself be too wide.", "With spin–orbit coupling a gap in r²SCAN is usually too narrow, so it needn't be nearer the real one than the gap without."], "caution": "Some of these results are doubtful; see the notes after them.", "values": {"net_doping_per_cm3": [1e+18, 1e+19, 1e+20, 1e+21], "seebeck_coefficient_microvolt_per_K": {"300 K": [668, 470, 279, 115], "600 K": [765, 566, 369, 181], "900 K": [807, 610, 412, 218]}, "seebeck_coefficient_with_scattering_by_density_of_states_microvolt_per_K": {"300 K": [567, 370, 182, 52], "600 K": [697, 499, 304, 136], "900 K": [765, 571, 375, 193]}, "seebeck_coefficient_by_axis_microvolt_per_K": {"best conducting": {"300 K": [658, 460, 268, 98], "600 K": [741, 542, 345, 152], "900 K": [780, 583, 385, 189]}, "second": {"300 K": [670, 472, 282, 134], "600 K": [793, 595, 398, 214], "900 K": [833, 636, 438, 242]}, "third": {"300 K": [741, 543, 351, 173], "600 K": [824, 626, 427, 230], "900 K": [852, 656, 457, 258]}}, "conductivity_over_relaxation_time_1e18_per_ohm_m_s": {"300 K": [0.012, 0.11, 1.1, 8.2], "600 K": [0.0073, 0.073, 0.72, 6.3], "900 K": [0.0058, 0.058, 0.57, 5.3]}, "conductivity_over_relaxation_time_by_axis_1e18_per_ohm_m_s": {"best conducting": {"300 K": [0.025, 0.25, 2.4, 17], "600 K": [0.014, 0.14, 1.4, 11], "900 K": [0.0097, 0.097, 0.96, 8.4]}, "second": {"300 K": [0.0064, 0.063, 0.6, 4.5], "600 K": [0.0046, 0.046, 0.46, 4.3], "900 K": [0.0042, 0.042, 0.41, 4.0]}, "third": {"300 K": [0.0031, 0.031, 0.32, 3.5], "600 K": [0.0035, 0.035, 0.35, 3.5], "900 K": [0.0035, 0.035, 0.35, 3.5]}}, "undoped_seebeck_coefficient_microvolt_per_K": {"900 K": -678}, "undoped_seebeck_coefficient_with_scattering_by_density_of_states_microvolt_per_K": {"900 K": -900}, "undoped_seebeck_coefficient_by_axis_microvolt_per_K": {"best conducting": {"900 K": -569}, "second": {"900 K": -796}, "third": {"900 K": -723}}, "undoped_conductivity_over_relaxation_time_1e18_per_ohm_m_s": {"900 K": 0.00037}, "undoped_conductivity_over_relaxation_time_by_axis_1e18_per_ohm_m_s": {"best conducting": {"900 K": 0.00048}, "second": {"900 K": 0.00032}, "third": {"900 K": 0.00032}}, "undoped_carriers_of_each_sign_per_cm3": {"900 K": 1.2e+16}, "fermi_level_below_the_valence_band_top_eV": {"300 K": [-0.13, -0.07, -0.01, 0.07], "600 K": [-0.34, -0.22, -0.1, 0.03], "900 K": [-0.57, -0.39, -0.21, -0.02]}, "conductivity_mass_in_electron_masses": {"300 K": [2.4, 2.5, 2.6, 3.4], "600 K": [3.8, 3.8, 3.9, 4.5], "900 K": [4.9, 4.9, 4.9, 5.3]}, "seebeck_mass_in_electron_masses": {"300 K": [3.9, 3.9, 4.0, 4.3], "600 K": [4.1, 4.1, 4.1, 4.1], "900 K": [3.8, 3.8, 3.8, 3.7]}, "highest_power_factor_over_relaxation_time_1e10_W_per_m_K2_s": {"300 K": 12, "600 K": 21, "900 K": 25}, "doping_at_that_power_factor_per_cm3": {"300 K": 5e+20, "600 K": 1e+21, "900 K": 1e+21}, "seebeck_coefficient_at_that_power_factor_microvolt_per_K": {"300 K": 160, "600 K": 181, "900 K": 218}, "gap_of_these_bands_eV": 1.7}, "structure": {"cell": {"a": 5.541, "b": 5.76, "c": 9.509, "beta": 123.99}, "sites": [["Bi", "4e", 0.2332, 0.0658, 0.7281], ["Mg", "2a", 0, 0, 0], ["Pt", "2d", 0.5, 0, 0.5], ["O", "4e", 0.1632, 0.0387, 0.2563], ["O", "4e", 0.2076, 0.6806, 0.0215], ["O", "4e", 0.3447, 0.2259, 0.0615]], "relaxed_in": "r²SCAN", "starting_structure": "a calculated one from the Alexandria database"}, "ground_state": {"method": "r²SCAN", "program": "dft", "energy_above_hull_meV_per_atom": 20, "magnetic_order": "none"}, "notes_on_the_results": {"notes": ["The bands have a gap of 1.70 eV, against a gap of 1.81 eV without spin–orbit coupling.", "Within 0.3 eV of their top, the valence bands have maxima at the zone-boundary point k = (0.5, 0, 0) (one valley), at the zone-boundary point k = (0, 0.5, 0.5) (one valley, 0.09 eV lower), at the zone-boundary point k = (0.5, 0, 0) (one valley, 0.18 eV lower) and at the zone-boundary point k = (0, 0.5, 0.5) (one valley, 0.19 eV lower). Here k is in the reciprocal axes of the conventional cell. Valleys with a barrier of under 15 meV between them count as one.", "The undoped values hang on the gap, and the coefficient above all on the assumption that electrons and holes have the same relaxation time. At 900 K they hold only for a perfect crystal, since a real one's defects can outnumber so few carriers. At 900 K the coefficient can be tens of μV/K off, since the sums count no state over 18 kT from the Fermi level. At 300 and 600 K the gap is too wide for the sums to give them.", "The highest power factor is sought among the dopings of 10¹⁷ to 10²¹ per cm³ that give the coefficient the carriers' own sign, and leave the Fermi level within 0.5 eV of the gap. At 600 and 900 K it is still rising at one of those limits."]}, "run_times": {"this_property": ["r²SCAN+SOC single point with band energies, 4 runs (20 atoms, 36 k-points): from 26 s (bands at 53 k-points) to 40 s (bands at 56 k-points) on 16 vCPUs, summing to 2.1 min.", "BoltzTraP2, band interpolation and Boltzmann transport (20 atoms, 11 bands, 310 irreducible k-points): 6 s on 4 vCPUs (AMD EPYC).", "BoltzTraP2, band interpolation and search for valleys (20 atoms, 11 bands, 310 irreducible k-points): 3 s on 4 vCPUs (AMD EPYC).", "Together these used 34 vCPU-minutes."]}}